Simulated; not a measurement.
{"formula": "TiTaN2", "space_group": "P4/mmm", "property": "surface energy and work function", "of": {"face": "(1 0 0)", "termination": "half a plane of TaN, with TiN at 1.53 Å beneath it as cut"}, "method": {"name": "r²SCAN on a slab", "program": "dft", "known_error": "In our r²SCAN tests, work functions were 0.2 eV too low on average and up to 0.7 (37 faces of 16 crystals), and five elements' mean surface energies within 21% of measurement; compounds' are untested."}, "notes": ["The surface stress is rough: in our test on one face of a metal, it went from 0.8 to 1.9 N/m with the mesh and the thickness.", "The cut leaves half of one plane on each side, and a face that ends in a whole plane can have very different values.", "The slab is bare and stoichiometric. A learned potential (PET-OMat) chose its cut and starting positions, from which r²SCAN relaxed it, with its middle held. A reconstruction may have been missed, and no other thickness was tried.", "The values leave out spin–orbit coupling."], "structure": {"cell": {"a": 3.061, "c": 4.31}, "sites": [["Ti", "1a", 0, 0, 0], ["Ta", "1d", 0.5, 0.5, 0.5], ["N", "1b", 0, 0, 0.5], ["N", "1c", 0.5, 0.5, 0]], "relaxed_in": "r²SCAN", "starting_structure": "an ordered model of a disordered alloy, made by putting other elements into a structure from the Materials Project or the Crystallography Open Database and relaxing it with the learned potential PET-OMat", "slab": {"atoms": 40, "thickness_A": 15.3, "surface_cell": {"a": 4.31, "b": 6.12, "gamma": 90.0}}}, "values": {"surface_energy_J_per_m2": 1.95, "work_function_eV": 3.0, "tensile_surface_stress_averaged_over_directions_N_per_m": 3.2, "outer_atoms_move_out_from_slab_middle_A": {"Ta": -0.29, "N": -0.06}}, "ground_state": {"method": "r²SCAN", "program": "dft", "energy_above_hull_meV_per_atom": 154, "magnetic_order": "none"}, "notes_on_the_results": {"notes": ["The cut breaks 30.3 Ti–Ta (3.05 Å), 15.2 Ta–N (2.16 Å), 15.2 Ta–Ta (3.06 Å), 15.2 Ti–N (2.16 Å) and 7.6 Ti–Ti (3.06 Å) bonds per nm², for the two new faces together."]}, "run_times": {"this_property": ["The learned potential PET-OMat, first guess at the structure, which DFT may not use (4 atoms): 9 s on 4 vCPUs (Intel Xeon).", "The learned potential PET-OMat, screening and relaxations of candidate slabs, 3 runs (at most 112 atoms): from 22 s (1 face) to 81 s (12 faces) on 16 vCPUs, summing to 2.6 min.", "r²SCAN relaxation in a fixed cell (28 atoms, 81 k-points, cell with vacuum, 6 steps): 4 s on one H100 GPU.", "r²SCAN relaxation in a fixed cell (16 atoms, 144 k-points, cell with vacuum, 6 steps): 41 s on 4 vCPUs (Intel Xeon Platinum 8488C).", "r²SCAN relaxation in a fixed cell (40 atoms, 54 k-points, cell with vacuum, 6 steps): 39 s on 16 vCPUs (AMD EPYC).", "r²SCAN single point (28 atoms, 169 k-points, cell with vacuum): 3 s on one H100 GPU.", "r²SCAN single point, 4 runs: from 7 s (4 atoms, 5,184 k-points) to 24 s (16 atoms, 324 k-points, cell with vacuum) on 4 vCPUs, summing to 64 s.", "r²SCAN single point (40 atoms, 117 k-points, cell with vacuum): 27 s on 16 vCPUs (AMD EPYC).", "Together these used 67 vCPU-minutes and 7 s of an H100.", "These runs were for 3 cuts of its faces together."]}}